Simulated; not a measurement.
{"formula": "V3NiPt4", "space_group": "Pmmm", "property": "altermagnetism and spin splitting", "method": {"name": "r²SCAN", "program": "dft", "known_error": "Its classing of a given order agreed with a second analysis for all 137 antiferromagnets in our tests, so it is as sure as the calculated order and structure."}, "notes": ["The values leave out spin–orbit coupling.", "The remaining notes are on the crystal's structure and ground state.", "r²SCAN can give a metal moments that are too large, or that the real one lacks, and can choose the wrong order.", "r²SCAN's large moments on V made several metals' volumes over 5% too large in our tests."], "caution": "The crystal's structure or ground state is in some doubt; see the notes after the results.", "structure": {"cell": {"a": 3.835, "b": 3.8, "c": 7.681}, "sites": [["V", "1a", 0, 0, 0], ["V", "2s", 0.5, 0, 0.2531], ["Ni", "1c", 0, 0, 0.5], ["Pt", "1f", 0.5, 0.5, 0], ["Pt", "1h", 0.5, 0.5, 0.5], ["Pt", "2r", 0, 0.5, 0.251]], "relaxed_in": "r²SCAN", "starting_structure": "a calculated one from the Alexandria database"}, "values": {"is_altermagnet": false, "largest_spin_moment_within_a_sphere_μB": 1.57}, "ground_state": {"method": "r²SCAN", "program": "dft", "energy_above_hull_meV_per_atom": 55, "magnetic_order": "antiferromagnetic"}, "notes_on_the_results": {"notes": ["In the calculated order, spins are opposed in half of the V1–V2 pairs at 2.73 Å and in all of the V2–V2 pairs at 3.80 Å. An element's sites are numbered as they come in the structure. The real crystal's pattern can be another.", "It isn't an altermagnet, since a translation takes one spin's atoms to the other's, which makes the two spins' bands the same at every k-point. None of the orders that were searched is one.", "The remaining notes are on the crystal's structure and ground state.", "In its magnetic order, a distortion shifts atoms by up to 0.03 Å, which is averaged out in the structure that is given."]}}